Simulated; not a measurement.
{"formula": "CsAgSnCl6", "space_group": "P312", "property": "Bader charges", "method": {"name": "r²SCAN+rVV10, with Bader's analysis of the density", "program": "our DFT code", "known_error": "In our tests on over 100 crystals, our DFT code's and VASP's mean charges of an element differed by 0.01 e in the median, and by about 0.3 e at most, in perchlorates, where our DFT code's match a calculation with all the electrons."}, "notes": ["A Bader charge is not an oxidation state: in a salt it's usually smaller, and in an alloy it also counts how the atoms share the space.", "Our own script averages the atoms' charges, and gives any maximum of the density on a bond between two like atoms of a non-metal or metalloid to those atoms.", "The values leave out spin–orbit coupling.", "The remaining notes are on the crystal's structure and ground state.", "r²SCAN+rVV10 puts Cu's and Ag's filled d levels too high, so such a compound's gap is typically 1 to 2 eV too narrow, and can close."], "structure": {"cell": {"a": 6.766, "c": 7.59}, "sites": [["Cs", "1a", 0, 0, 0], ["Ag", "1d", "1/3", "2/3", 0.5], ["Sn", "1f", "2/3", "1/3", 0.5], ["Cl", "6l", 0.3798, 0.0313, 0.6882]], "relaxed_in": "r²SCAN+rVV10", "starting_structure": "a calculated one from the Alexandria database"}, "values": {"mean_charges_e": {"Cs": 0.9, "Ag": 0.64, "Sn": 2.15, "Cl": -0.61}, "mean_basin_volumes_Å3": {"Cs": 38.8, "Ag": 19.7, "Sn": 12.5, "Cl": 32.3}}, "ground_state": {"method": "r²SCAN+rVV10", "program": "our DFT code", "energy_above_hull_meV_per_atom": 63, "magnetic_order": "none"}, "notes_on_the_results": {"notes": ["The basins leave out 12% of the cell, where the density is under 0.001 electrons per bohr³."]}, "run_times": {"this_property": ["Our DFT code, r²SCAN+rVV10 single point with Bader charges (9 atoms, 150 k-points): 46 s on 4 vCPUs (Intel Xeon)."]}}